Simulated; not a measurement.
{"formula": "La2Mg4CoCu", "space_group": "Amm2", "property": "altermagnetism and spin splitting", "method": {"name": "r²SCAN", "program": "dft", "known_error": "Its classing of a given order agreed with a second analysis for all 137 antiferromagnets in our tests, so it is as sure as the calculated order and structure."}, "notes": ["The remaining notes are on the crystal's structure and ground state.", "r²SCAN puts the magnetic metals Cr, Fe and Co too low in energy beside many of their compounds, so one that has been made can seem unstable, most of all where that element is among its competing phases."], "caution": "The crystal's structure or ground state is in some doubt; see the notes after the results.", "structure": {"cell": {"a": 8.03, "b": 4.525, "c": 10.111}, "sites": [["La", "2a", 0, 0, 0], ["La", "2b", 0.5, 0, 0.0912], ["Mg", "4c", 0.1925, 0, 0.6964], ["Mg", "4c", 0.2983, 0, 0.3784], ["Co", "2a", 0, 0, 0.2247], ["Cu", "2b", 0.5, 0, 0.8067]], "relaxed_in": "r²SCAN", "starting_structure": "a calculated one from the Open Quantum Materials Database"}, "values": {"is_altermagnet": false, "largest_spin_moment_within_a_sphere_μB": 0.6}, "ground_state": {"method": "r²SCAN", "program": "dft", "energy_above_hull_meV_per_atom": 53, "magnetic_order": "antiferromagnetic"}, "notes_on_the_results": {"notes": ["In the calculated order, spins are opposed in all of the Co–Co pairs at 4.52 Å and in half at 5.54 Å. The real crystal's pattern can be another.", "It isn't an altermagnet, since a translation takes one spin's atoms to the other's, which makes the two spins' bands the same at every k-point. None of the orders that were searched is one.", "The remaining notes are on the crystal's structure and ground state.", "Only some starts reach its moments, and DFT often gives such a metal moments that the real one lacks, so this one's may not be real."]}}